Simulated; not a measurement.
{"formula": "Sc4Pd2InGa", "space_group": "R-3m", "property": "Bader charges", "method": {"name": "r²SCAN, with Bader's analysis of the density", "program": "our DFT code", "known_error": "In our tests on over 100 crystals, our DFT code's and VASP's mean charges of an element differed by 0.01 e in the median, and by about 0.3 e at most, in perchlorates, where our DFT code's match a calculation with all the electrons."}, "notes": ["A Bader charge is not an oxidation state: in a salt it's usually smaller, and in an alloy it also counts how the atoms share the space.", "Our own script averages the atoms' charges, and gives any maximum of the density on a bond between two like atoms of a non-metal or metalloid to those atoms.", "Electrons between the atoms, as in an electride, count as an atom's unless the density has a maximum there."], "values": {"mean_charges_e": {"Sc": 1.53, "Pd": -1.72, "In": -1.08, "Ga": -1.59}, "mean_basin_volumes_Å3": {"Sc": 11.7, "Pd": 27.1, "In": 26.7, "Ga": 26.5}}, "structure": {"cell": {"a": 4.776, "c": 23.422}, "sites": [["Sc", "6c", 0, 0, 0.1291], ["Sc", "6c", 0, 0, 0.3794], ["Pd", "6c", 0, 0, 0.2562], ["In", "3a", 0, 0, 0], ["Ga", "3b", 0, 0, 0.5]], "relaxed_in": "r²SCAN", "starting_structure": "a calculated one from the Alexandria database"}, "ground_state": {"method": "r²SCAN", "program": "our DFT code", "energy_above_hull_meV_per_atom": 57, "magnetic_order": "none"}, "run_times": {"this_property": ["Our DFT code, r²SCAN single point with Bader charges (8 atoms, 784 k-points): 23 s on 4 vCPUs (Intel Xeon)."]}}